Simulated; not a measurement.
{"formula": "AlN", "space_group": "P6_3mc", "property": "effective masses", "method": {"name": "r²SCAN without spin–orbit coupling or phonons, as the bare bands' conductivity masses, averaged over each edge's carriers at 300 K", "program": "The DFT code and BoltzTraP2 26.3.1", "known_error": "In our tests against HSE06 with spin–orbit coupling, r²SCAN's mean masses were 8% off for the electrons of 12 semiconductors and 13% off for the holes of nine, which were mostly too light."}, "notes": ["A carrier's mass is the harmonic mean over directions.", "The distance to the next band is the least at one k-point, among the states within 0.1 eV of the edge.", "The remaining notes are on the crystal's structure and ground state.", "The gap in r²SCAN is typically 20 to 30% too narrow, by our tests."], "caution": "The crystal's structure or ground state is in some doubt; see the notes after the results.", "structure": {"cell": {"a": 3.107, "c": 4.978}, "sites": [["Al", "2b", "1/3", "2/3", 0], ["N", "2b", "1/3", "2/3", 0.3816]], "relaxed_in": "r²SCAN", "starting_structure": "a measured one from the Crystallography Open Database"}, "values": {"electron_mass_mₑ": 0.32, "electron_masses_by_direction_mₑ": {"in the ab plane": 0.32, "along c": 0.31}, "electron_density_of_states_mass_mₑ": 0.31, "effective_density_of_conduction_states_at_300_K_per_cm3": 4.3e+18, "conduction_bottom_at": "Γ", "distance_to_the_next_conduction_band_eV": 2.56, "hole_mass_mₑ": 1.0, "hole_masses_by_direction_mₑ": {"in the ab plane": 3.7, "along c": 0.42}, "hole_density_of_states_mass_mₑ": 1.8, "effective_density_of_valence_states_at_300_K_per_cm3": 5.9e+19, "valence_top_at": "Γ", "distance_to_the_next_valence_band_eV": 0.13}, "ground_state": {"method": "r²SCAN", "program": "dft", "energy_above_hull_meV_per_atom": 0, "magnetic_order": "none"}, "notes_on_the_results": {"notes": ["The remaining notes are on the crystal's structure and ground state.", "Only estimates put some other structures of this formula higher, so one may still be lower. They rest partly on a stored DFT result in the DFT code's r²SCAN, and partly on structures that a learned potential relaxed, and DFT didn't."]}, "run_times": {"this_property": ["r²SCAN single point with band energies, 6 runs (4 atoms, 320 k-points): from 2 s (bands at 13 k-points) to 6 s (bands at 320 k-points) on 4 vCPUs, summing to 23 s.", "BoltzTraP2, band interpolation and Boltzmann transport (4 atoms, 4 bands, 219 irreducible k-points): 64 s on 4 vCPUs (AMD EPYC).", "Together these used 5.8 vCPU-minutes."]}}